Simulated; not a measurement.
{"material": "P-3m1 PtSe₂(0001) on R-3c Ga₂O₃(0001)", "family": "metals on semiconductors and insulators", "design": {"substrate": "Ga2O3 R-3c", "film": "PtSe2", "fit": 1}, "method": "One abrupt interface between two stoichiometric slabs in vacuum, at 0 K, with the film strained to the substrate. Indices are on the axes of each space group's standard setting. Each crystal was relaxed beforehand in r²SCAN+rVV10 in VASP. The learned potential PET-MAD ranked its faces and endings, and with D3 chose the arrangement, and but for magnetic metals and some other magnets set the film's thinning and inner displacements and each slab's far face, which DFT holds as they are. r²SCAN+rVV10 in our DFT code (PAW, 480 eV, dipole correction) relaxed up to 6 Å on each side of the interface, and the same atoms of each slab alone, for up to three pairs of endings. The values are those of the pair with the highest work of separation less the cost of its two cuts, which is the potential's less what the bare slabs gain in DFT. Band edges are those of the unstrained bulk crystals in HSE06, plus any spin–orbit shift from r²SCAN in VASP, lined up by the atoms' potentials in each slab's middle, and followed to the interface along any field there.", "check_against_measurements": {"summary": "The barriers were compared with published measurements on 249 pairs, whatever face was measured and with a pair's two barriers related by its measured gap, and were 0.45 eV off for electrons and 0.53 for holes (root mean square), with the largest misses on wide gaps. Their differences between two substrates under one metal beat predicting none, though for electrons only narrowly without the gaps of over 5 eV, but those between two metals on one substrate didn't: they were 0.44 eV off against 0.38, though 70% of those measured at 0.2 eV or more had the right sign. The works were compared with those of 62 pairs, mostly from liquid drops on ceramics or glass and then raised by 28% (the median by which the solid metals' calculated surface energies exceed their liquids' measured surface tensions), and were 0.76 J/m² too high on average, most of all on nitrides, SiC and diamond, and their differences were worse than predicting none (1.04 against 0.54 J/m²). The dipole is unchecked. Where two metals' barriers were calculated to differ by 0.65 eV or more, the measured difference was typically a third of that, so a ranking of metals is the calculation's, and may not hold in real contacts. The 25 electron barriers that were calculated at 0.6 eV or less, with 1.5 eV or more for holes, were 0.5 eV too low on average. About a fifth of the library was added after this comparison: most of its magnets, ordered alloys and semimetals, every crystal of over 24 atoms, and those with Pr, Nd or a noble gas. Eleven electron barriers with those metals, seven of them Cr's, were then 0.77 eV off, or 0.43 without Cr on BN, which was 2.2 eV too low. Three more were stopped unfinished.", "properties": {"electron barrier": {"bar": "missed, with an error in a change of substrate of 0.63 eV, against a bar of 0.40 and 1.31 for predicting no change", "least_change_taken_as_resolved": "0.65 eV"}, "hole barrier": {"bar": "missed, with an error in a change of substrate of 0.80 eV, against a bar of 0.40 and 1.71 for predicting no change", "least_change_taken_as_resolved": "0.8 eV"}}, "failed": {"a barrier's change between two metals on one substrate": "an error of 0.44 eV, against a bar of 0.40 and 0.38 for predicting no change", "work of separation": "an error in a change of 1.04 J/m², against a bar of 0.45 and 0.54 for predicting no change"}}, "known_limit": "Against measurements of liquid metals on crystals with a gap, this method's works of separation did worse than predicting no change. They are those of ideal, clean faces, and can be many times the measured ones, above all on diamond, SiC and nitrides. Our DFT code often warns that a k-mesh, which is shifted off Γ, lacks the crystal's symmetry. For 107 bulk crystals with that warning, the HSE06 gaps were within 0.1 eV of VASP's. Its effect on the slabs is untested.", "warnings": ["Nothing tests how far the two crystals would react in time, or whether this interface could be grown. Other faces, endings or oxygen contents can give very different values."], "caution": "Some of these results are doubtful; see the notes after them.", "substrate": {"formula": "Ga2O3", "space_group": "R-3c", "lattice_lengths_A": [4.985, 4.985, 13.421], "face": "(0001)", "cells_in_the_ending": 1, "outer_planes_before_relaxing": "Ga, O₃ at 0.8 Å, Ga at 1.6 Å, Ga at 2.2 Å", "on_the_relaxed_bare_face": "each element's outermost atom lies at a depth of 0.0 Å for Ga and 0.1 Å for O", "hse06_gap_eV": 4.63, "r2scan_rvv10_gap_without_spin_orbit_coupling_eV": 3.53, "spin_orbit_coupling_included": true, "bare_ionisation_energy_eV": 7.95, "bare_electron_affinity_eV": 3.31}, "film": {"formula": "PtSe2", "space_group": "P-3m1", "lattice_lengths_A": [3.73, 3.73, 5.346], "face": "(0001)", "cells_in_the_ending": 1, "outer_planes_before_relaxing": "Se, Pt at 1.3 Å, Se at 2.6 Å", "on_the_relaxed_bare_face": "each element's outermost atom lies at a depth of 0.0 Å for Se and 1.3 Å for Pt", "note": "The lattice lengths are the unstrained crystal's, and the bare levels the strained film's.", "bare_work_function_eV": 4.96}, "fit": "7 cells of PtSe₂(0001) on 4 of Ga₂O₃(0001), with [1-540] along [1-210], in 86.1 Å² and 223 atoms; the film is strained by +1.0% and +1.0% in the plane and −1.6% along its normal", "values": {"electron_barrier_eV": 2.39, "hole_barrier_eV": 2.24, "work_of_separation_J_per_m2": 0.46, "shortest_distance_across_A": 2.76, "interface_dipole_eV": -0.74}, "standard_errors": {"electron_barrier_eV": 0.16, "hole_barrier_eV": 0.16, "interface_dipole_eV": 0.16}, "definitions": {"electron_barrier_eV": "The substrate's conduction edge less the Fermi level.", "hole_barrier_eV": "The Fermi level less the substrate's valence edge.", "work_of_separation_J_per_m2": "The energy to part the interface into two relaxed slabs, with the film still strained.", "shortest_distance_across_A": "The shortest distance between an atom of the substrate and one of the film.", "interface_dipole_eV": "How far joining raises the film's levels against the substrate's, from where a common vacuum level puts them.", "standard_errors": "Rough allowances for tied endings, a field in a slab, charge in r²SCAN's bands or a semimetal's gap on the k-mesh. They aren't statistical, and leave out the method's own error."}, "search": ["the learned potential PET-MAD, with D3's dispersion, relaxed 32 placings, and has a work of separation of 0.46 J/m² for this one", "Ga₂O₃ ends, before relaxing and in one cell of its face, in Ga, O₃ at 0.8 Å, Ga at 1.6 Å, Ga at 2.2 Å", "PtSe₂ ends, before relaxing and in one cell of its face, in Se, Pt at 1.3 Å, Se at 2.6 Å"], "other_endings": [], "bonding": "shortest distance across 2.76 Å (Se–Ga, the film's atom first); contacts within 1.17 times their covalent radii and 0.7 Å of both atoms' shortest: Se–Ga 3.5 per nm² at 2.76–2.78 Å", "structure": {"cell_A": [[9.971, 0.0, 0.0], [-4.985, 8.635, 0.0], [0.0, 0.0, 44.8]], "symbols": "Ga O O O Ga Ga O O O Ga Ga O O O Ga Ga O O O Ga Ga O O O Ga Ga O O O Ga Ga O O O Ga Ga O O O Ga Ga O O O Ga Ga O O O Ga Ga O O O Ga Ga O O O Ga Ga O O O Ga Ga O O O Ga Ga O O O Ga Ga O O O Ga Ga O O O Ga Ga O O O Ga Ga O O O Ga Ga O O O Ga Ga O O O Ga Ga O O O Ga Ga O O O Ga Ga O O O Ga Ga O O O Ga Ga O O O Ga Ga O O O Ga Ga O O O Ga Ga O O O Ga Ga O O O Ga Ga O O O Ga Ga O O O Ga Se Pt Se Se Pt Se Se Pt Se Se Pt Se Se Pt Se Se Pt Se Se Pt Se Se Pt Se Se Pt Se Se Pt Se Se Pt Se Se Pt Se Se Pt Se Se Pt Se Se Pt Se Se Pt Se Se Pt Se Se Pt Se Se Pt Se Se Pt Se Se Pt Se", "substrate_atoms": 160, "positions_from_the_learned_potential_A": [[-0.0, 2.88, 6.56], [1.77, 2.94, 6.7], [-0.94, 4.38, 6.7], [4.15, 1.32, 6.7], [2.49, 1.44, 7.59], [2.49, 4.32, 7.94], [3.26, 2.78, 8.94], [0.95, 1.43, 8.94], [3.27, 0.11, 8.94], [-0.0, 2.88, 9.79], [2.49, 1.44, 10.36], [-0.76, 1.57, 11.19], [1.51, 2.88, 11.19], [-0.76, 4.19, 11.19], [2.49, 4.32, 12.01], [-0.0, 2.88, 12.6], [0.76, 1.31, 13.43], [0.98, 4.32, 13.43], [3.25, 3.01, 13.43], [2.49, 1.44, 14.25], [2.49, 4.32, 14.84], [1.74, 0.13, 15.66], [4.01, 1.44, 15.66], [1.74, 2.75, 15.66], [-0.0, 2.88, 16.49], [2.49, 1.44, 17.07], [0.76, 4.18, 17.88], [-1.52, 2.88, 17.89], [0.75, 1.56, 17.89], [2.49, 4.32, 18.71], [0.01, 2.86, 19.3], [1.74, 2.97, 20.14], [-0.96, 4.32, 20.1], [4.2, 1.35, 20.17], [2.48, 1.44, 21.16], [2.51, 4.33, 21.47], [3.21, 2.83, 22.41], [0.94, 1.39, 22.42], [3.31, 0.09, 22.39], [0.03, 2.91, 22.67], [-2.49, 7.2, 6.56], [-0.73, 7.26, 6.7], [1.55, 0.06, 6.7], [1.66, 5.63, 6.7], [-0.0, 5.76, 7.59], [4.98, 0.0, 7.94], [0.77, 7.09, 8.94], [-1.54, 5.75, 8.94], [0.78, 4.42, 8.94], [-2.49, 7.2, 9.79], [-0.0, 5.76, 10.36], [-3.25, 5.89, 11.19], [-0.98, 7.2, 11.19], [-3.25, 8.51, 11.19], [-0.0, 8.64, 12.01], [-2.49, 7.2, 12.6], [-1.74, 5.63, 13.43], [-1.51, 8.64, 13.43], [0.76, 7.33, 13.43], [-0.0, 5.76, 14.25], [-0.0, 8.64, 14.84], [-0.76, 4.45, 15.66], [1.51, 5.76, 15.66], [-0.76, 7.07, 15.66], [-2.49, 7.2, 16.49], [-0.0, 5.76, 17.07], [-1.73, 8.51, 17.89], [-4.01, 7.2, 17.9], [-1.74, 5.89, 17.88], [0.0, 8.63, 18.71], [-2.5, 7.2, 19.3], [-0.76, 7.31, 20.1], [1.53, 0.01, 20.16], [1.73, 5.64, 20.1], [0.0, 5.76, 21.07], [4.97, 0.0, 21.47], [0.7, 7.13, 22.31], [-1.53, 5.68, 22.31], [0.84, 4.46, 22.31], [-2.47, 7.15, 22.67], [4.99, 2.88, 6.56], [6.75, 2.94, 6.7], [4.05, 4.38, 6.7], [9.14, 1.32, 6.7], [7.48, 1.44, 7.59], [7.48, 4.32, 7.94], [8.24, 2.78, 8.94], [5.94, 1.43, 8.94], [8.25, 0.11, 8.94], [4.98, 2.88, 9.79], [7.48, 1.44, 10.36], [4.23, 1.57, 11.19], [6.5, 2.88, 11.19], [4.23, 4.19, 11.19], [7.48, 4.32, 12.01], [4.99, 2.88, 12.6], [5.74, 1.31, 13.43], [5.97, 4.32, 13.43], [8.23, 3.01, 13.43], [7.48, 1.44, 14.25], [7.48, 4.32, 14.84], [6.72, 0.13, 15.66], [8.99, 1.44, 15.66], [6.72, 2.75, 15.66], [4.99, 2.88, 16.49], [7.48, 1.44, 17.07], [5.75, 4.18, 17.89], [3.48, 2.89, 17.9], [5.73, 1.56, 17.9], [-2.48, 4.32, 18.71], [4.99, 2.88, 19.29], [6.71, 2.96, 20.17], [4.05, 4.33, 20.17], [9.2, 1.32, 20.16], [7.49, 1.43, 21.16], [7.49, 4.3, 21.47], [8.24, 2.82, 22.39], [5.92, 1.36, 22.42], [8.3, 0.11, 22.42], [4.99, 2.88, 22.51], [2.49, 7.2, 6.56], [4.26, 7.26, 6.7], [6.54, 0.06, 6.7], [6.65, 5.63, 6.7], [4.98, 5.76, 7.59], [9.97, 0.0, 7.94], [5.75, 7.09, 8.94], [3.44, 5.75, 8.94], [5.76, 4.42, 8.94], [2.49, 7.2, 9.79], [4.99, 5.76, 10.36], [1.74, 5.89, 11.19], [4.01, 7.2, 11.19], [1.74, 8.51, 11.19], [4.99, 8.64, 12.01], [2.49, 7.2, 12.6], [3.25, 5.63, 13.43], [3.47, 8.64, 13.43], [5.74, 7.33, 13.43], [4.99, 5.76, 14.25], [4.99, 8.64, 14.84], [4.23, 4.45, 15.66], [6.5, 5.76, 15.66], [4.23, 7.07, 15.66], [2.49, 7.2, 16.49], [4.99, 5.76, 17.07], [3.26, 8.5, 17.9], [0.99, 7.2, 17.88], [3.26, 5.88, 17.89], [-4.98, 8.63, 18.74], [2.5, 7.21, 19.3], [4.23, 7.3, 20.16], [6.53, 0.02, 20.14], [6.69, 5.64, 20.14], [4.99, 5.77, 21.16], [0.0, 0.0, 21.52], [5.72, 7.13, 22.42], [3.41, 5.72, 22.39], [5.83, 4.44, 22.41], [2.45, 7.21, 22.68], [2.87, 3.29, 38.24], [5.01, 2.88, 36.95], [3.59, 1.24, 35.68], [2.87, 3.3, 33.01], [5.01, 2.89, 31.72], [3.58, 1.24, 30.44], [2.86, 3.3, 27.79], [5.01, 2.88, 26.54], [3.56, 1.26, 25.25], [0.02, 5.76, 38.24], [2.16, 5.35, 36.95], [0.74, 3.7, 35.68], [0.02, 5.76, 33.01], [2.16, 5.35, 31.72], [0.73, 3.71, 30.44], [0.02, 5.76, 27.76], [2.17, 5.34, 26.48], [0.7, 3.62, 25.25], [-0.69, 2.06, 38.24], [1.45, 1.65, 36.95], [0.02, 0.0, 35.68], [-0.69, 2.06, 33.01], [1.44, 1.65, 31.72], [0.02, 0.01, 30.44], [-0.72, 2.08, 27.79], [1.43, 1.64, 26.55], [-4.97, 8.63, 25.26], [-2.82, 8.23, 38.24], [-0.69, 7.82, 36.95], [-2.11, 6.17, 35.68], [-2.83, 8.23, 33.01], [-0.69, 7.82, 31.72], [-2.12, 6.18, 30.44], [-2.8, 8.23, 27.79], [-0.69, 7.83, 26.48], [-2.17, 6.24, 25.25], [6.43, 4.53, 38.24], [-1.4, 4.12, 36.95], [7.15, 2.47, 35.68], [6.43, 4.53, 33.01], [-1.4, 4.12, 31.72], [7.14, 2.47, 30.44], [6.44, 4.52, 27.79], [-1.42, 4.1, 26.48], [7.13, 2.44, 25.25], [5.72, 0.83, 38.24], [7.86, 0.41, 36.95], [1.45, 7.4, 35.68], [5.72, 0.83, 33.01], [7.85, 0.42, 31.72], [1.44, 7.41, 30.44], [5.71, 0.81, 27.79], [7.87, 0.41, 26.55], [1.53, 7.41, 25.25], [3.59, 6.99, 38.24], [5.72, 6.58, 36.95], [4.3, 4.94, 35.68], [3.58, 7.0, 33.01], [5.72, 6.59, 31.72], [4.29, 4.94, 30.44], [3.57, 6.96, 27.79], [5.71, 6.59, 26.55], [4.32, 4.94, 25.25]], "relaxed_positions_A": [[-0.0, 2.88, 6.56], [1.77, 2.94, 6.7], [-0.94, 4.38, 6.7], [4.15, 1.32, 6.7], [2.49, 1.44, 7.59], [2.49, 4.32, 7.94], [3.26, 2.78, 8.94], [0.95, 1.43, 8.94], [3.27, 0.11, 8.94], [-0.0, 2.88, 9.79], [2.49, 1.44, 10.36], [-0.76, 1.57, 11.19], [1.51, 2.88, 11.19], [-0.76, 4.19, 11.19], [2.49, 4.32, 12.01], [0.0, 2.88, 12.6], [0.76, 1.31, 13.43], [0.98, 4.32, 13.43], [3.25, 3.01, 13.43], [2.49, 1.44, 14.25], [2.49, 4.32, 14.84], [1.74, 0.13, 15.66], [4.01, 1.44, 15.66], [1.74, 2.75, 15.66], [0.0, 2.88, 16.49], [2.49, 1.44, 17.07], [0.76, 4.18, 17.88], [-1.52, 2.88, 17.89], [0.75, 1.56, 17.89], [2.48, 4.32, 18.71], [0.0, 2.87, 19.29], [1.74, 2.98, 20.13], [-0.96, 4.32, 20.1], [4.2, 1.35, 20.17], [2.47, 1.44, 21.15], [2.5, 4.33, 21.46], [3.21, 2.83, 22.4], [0.93, 1.39, 22.4], [3.31, 0.09, 22.38], [0.03, 2.91, 22.65], [-2.49, 7.2, 6.56], [-0.73, 7.26, 6.7], [1.55, 0.06, 6.7], [1.66, 5.63, 6.7], [-0.0, 5.76, 7.59], [4.98, 0.0, 7.94], [0.77, 7.09, 8.94], [-1.54, 5.75, 8.94], [0.78, 4.42, 8.94], [-2.49, 7.2, 9.79], [-0.0, 5.76, 10.36], [-3.25, 5.89, 11.19], [-0.98, 7.2, 11.19], [-3.25, 8.51, 11.19], [0.0, 8.64, 12.01], [-2.49, 7.2, 12.6], [-1.74, 5.63, 13.43], [-1.51, 8.64, 13.43], [0.76, 7.33, 13.43], [0.0, 5.76, 14.25], [0.0, 8.64, 14.84], [-0.76, 4.45, 15.66], [1.51, 5.76, 15.66], [-0.76, 7.07, 15.66], [-2.49, 7.2, 16.49], [0.0, 5.76, 17.07], [-1.73, 8.51, 17.89], [-4.01, 7.2, 17.89], [-1.74, 5.89, 17.88], [0.0, 8.62, 18.71], [-2.5, 7.2, 19.29], [-0.76, 7.31, 20.1], [1.53, 0.01, 20.15], [1.73, 5.64, 20.1], [0.0, 5.76, 21.07], [4.97, -0.0, 21.47], [0.7, 7.12, 22.31], [-1.53, 5.68, 22.31], [0.83, 4.47, 22.31], [-2.48, 7.15, 22.65], [4.99, 2.88, 6.56], [6.75, 2.94, 6.7], [4.05, 4.38, 6.7], [9.14, 1.32, 6.7], [7.48, 1.44, 7.59], [7.48, 4.32, 7.94], [8.24, 2.78, 8.94], [5.94, 1.43, 8.94], [8.25, 0.11, 8.94], [4.98, 2.88, 9.79], [7.48, 1.44, 10.36], [4.23, 1.57, 11.19], [6.5, 2.88, 11.19], [4.23, 4.19, 11.19], [7.48, 4.32, 12.01], [4.99, 2.88, 12.6], [5.74, 1.31, 13.43], [5.97, 4.32, 13.43], [8.23, 3.01, 13.43], [7.48, 1.44, 14.25], [7.48, 4.32, 14.84], [6.72, 0.13, 15.66], [8.99, 1.44, 15.66], [6.72, 2.75, 15.66], [4.99, 2.88, 16.49], [7.48, 1.44, 17.07], [5.75, 4.18, 17.9], [3.47, 2.89, 17.9], [5.73, 1.56, 17.9], [-2.48, 4.32, 18.71], [4.99, 2.88, 19.28], [6.7, 2.96, 20.17], [4.06, 4.32, 20.17], [9.19, 1.32, 20.15], [7.49, 1.42, 21.15], [7.49, 4.3, 21.46], [8.24, 2.82, 22.38], [5.92, 1.36, 22.4], [8.31, 0.12, 22.4], [4.99, 2.88, 22.42], [2.49, 7.2, 6.56], [4.26, 7.26, 6.7], [6.54, 0.06, 6.7], [6.65, 5.63, 6.7], [4.98, 5.76, 7.59], [9.97, 0.0, 7.94], [5.75, 7.09, 8.94], [3.44, 5.75, 8.94], [5.76, 4.42, 8.94], [2.49, 7.2, 9.79], [4.99, 5.76, 10.36], [1.74, 5.89, 11.19], [4.01, 7.2, 11.19], [1.74, 8.51, 11.19], [4.99, 8.64, 12.01], [2.49, 7.2, 12.6], [3.25, 5.63, 13.43], [3.47, 8.64, 13.43], [5.74, 7.33, 13.43], [4.99, 5.76, 14.25], [4.99, 8.64, 14.84], [4.23, 4.45, 15.66], [6.5, 5.76, 15.66], [4.23, 7.07, 15.66], [2.49, 7.2, 16.49], [4.99, 5.76, 17.07], [3.26, 8.5, 17.89], [0.98, 7.2, 17.88], [3.25, 5.88, 17.89], [-4.99, 8.64, 18.73], [2.5, 7.2, 19.29], [4.23, 7.3, 20.15], [6.53, 0.02, 20.13], [6.7, 5.64, 20.13], [4.99, 5.77, 21.15], [0.0, -0.0, 21.5], [5.72, 7.13, 22.4], [3.41, 5.72, 22.38], [5.84, 4.44, 22.4], [2.45, 7.21, 22.66], [2.88, 3.28, 38.22], [5.01, 2.87, 36.93], [3.59, 1.23, 35.67], [2.87, 3.29, 32.99], [5.01, 2.88, 31.71], [3.58, 1.23, 30.43], [2.86, 3.3, 27.82], [5.0, 2.88, 26.57], [3.56, 1.25, 25.26], [0.03, 5.75, 38.22], [2.16, 5.34, 36.93], [0.74, 3.69, 35.67], [0.02, 5.76, 32.99], [2.16, 5.34, 31.71], [0.73, 3.7, 30.43], [0.01, 5.76, 27.78], [2.17, 5.34, 26.52], [0.69, 3.62, 25.25], [-0.69, 2.05, 38.22], [1.45, 1.64, 36.93], [0.03, -0.01, 35.67], [-0.69, 2.05, 32.99], [1.45, 1.64, 31.71], [0.02, -0.0, 30.43], [-0.72, 2.08, 27.82], [1.43, 1.63, 26.58], [-4.97, 8.64, 25.28], [-2.82, 8.22, 38.22], [-0.69, 7.81, 36.93], [-2.11, 6.16, 35.67], [-2.83, 8.22, 32.99], [-0.69, 7.81, 31.71], [-2.11, 6.17, 30.43], [-2.8, 8.23, 27.82], [-0.7, 7.83, 26.52], [-2.17, 6.24, 25.25], [6.44, 4.52, 38.22], [-1.4, 4.11, 36.93], [7.15, 2.46, 35.67], [6.43, 4.52, 32.99], [-1.4, 4.11, 31.71], [7.14, 2.47, 30.43], [6.44, 4.52, 27.82], [-1.43, 4.1, 26.52], [7.12, 2.45, 25.26], [5.72, 0.82, 38.22], [7.86, 0.41, 36.93], [1.45, 7.39, 35.67], [5.72, 0.82, 32.99], [7.86, 0.41, 31.71], [1.45, 7.4, 30.43], [5.7, 0.81, 27.82], [7.86, 0.41, 26.58], [1.52, 7.41, 25.25], [3.59, 6.98, 38.22], [5.72, 6.57, 36.93], [4.3, 4.93, 35.67], [3.58, 6.99, 32.99], [5.72, 6.58, 31.71], [4.3, 4.93, 30.43], [3.56, 6.96, 27.82], [5.7, 6.59, 26.58], [4.31, 4.93, 25.26]], "largest_force_eV_per_A": 0.027}, "notes_on_the_results": {"warnings": ["PtSe₂ has few states at its Fermi level, which its faces, strain or doping can therefore move, and it's calculated without spin–orbit coupling. On this k-mesh its slab shows a gap of 0.31 eV, within which that level is unsure, and the standard errors allow half of it.", "The calculated cell of PtSe₂ differs in shape from its measured one by over 5%, so the fit and the strains may not be the real crystal's."]}, "run_times": ["structure search with the learned potential PET-MAD and D3 (223 atoms): 698 s on 16 vCPUs (AMD EPYC).", "r²SCAN+rVV10 potentials and edges of a bulk crystal in our DFT code (10 atoms): 5 s on 16 vCPUs (AMD EPYC).", "HSE06 band edges of a bulk crystal in our DFT code (10 atoms): 7 s on 16 vCPUs (AMD EPYC).", "r²SCAN+rVV10 relaxation of a slab in our DFT code, 3 runs (63 to 223 atoms): 27 to 763 s each on 16 vCPUs (AMD EPYC).", "r²SCAN+rVV10 single point of a slab in our DFT code (223 atoms): 441 s on 60 vCPUs (AMD EPYC).", "r²SCAN+rVV10 single point of a slab in our DFT code, 2 runs (63 to 160 atoms): 61 to 162 s each on 16 vCPUs (AMD EPYC)."]}